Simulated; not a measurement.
{"formula": "Ba0.905Pb0.095TiO3", "space_group": "P4mm", "property": "random alloy", "of": {"alloy": "Ba1-xPbxTiO3", "x": 0.095}, "method": {"name": "r²SCAN on a special quasirandom cell of 105 atoms, at 0 K and without the entropy of mixing; the gap is HSE06's without spin–orbit coupling, self-consistent on one k-point, plus what a dense mesh adds in the end members, and with degenerate band edges averaged", "program": "The DFT code, and icet 4.0 for the arrangement", "known_error": "We have no test on such alloys, and in our tests on seven alloys with a gap and no moments, whose interaction parameters were between 0 and 0.25 eV, those lay 0.03 eV from measured or fitted values on average, usually above."}, "notes": ["In our tests two codes' mixing energies differed by up to 1.3 meV per atom, which here would be 0.08 eV in the interaction parameter.", "The cell holds only 2 Pb atoms, so it is a rough stand-in for a random alloy.", "The distances are means over each shared site's 12 nearest atoms in the structure that is given, and leave out any bond that the cell has formed since.", "The formation energy is relative to bcc Ba, fcc Pb, ω-Ti (lower in r²SCAN than its usual form) and O₂ molecules.", "Our list of phases has no other structure of this formula, so none was compared."], "caution": "Some of these results are doubtful; see the notes after them.", "structure": {"cell": {"a": 4.009, "c": 4.039}, "sites": [[{"Ba": 0.905, "Pb": 0.095}, "1a", 0, 0, 0], ["Ti", "1b", 0.5, 0.5, 0.4896], ["O", "1b", 0.5, 0.5, 0.0312], ["O", "2c", 0.5, 0, 0.5217]], "relaxed_in": "r²SCAN", "starting_structure": "one between the relaxed BaTiO3 and PbTiO3, both begun in the structure of BaTiO3, which is a measured one from the Crystallography Open Database"}, "values": {"band_gap_eV": null, "end_members_gaps_in_this_structure_eV": {"BaTiO3": 3.31, "PbTiO3": 3.06}, "mixing_energy_meV_per_atom": 0.3, "interaction_parameter_eV_per_shared_site": 0.015, "formation_energy_eV_per_atom": -3.324, "density_g_per_cm3": 6.14, "volume_Å3_per_atom": 12.98, "volume_above_vegards_law_percent": -0.2, "mean_lengths_of_the_given_structures_bonds_Å": {"Ba–O": 2.84, "Pb–O": 2.85}}, "ground_state": {"method": "r²SCAN", "program": "dft", "energy_above_hull_meV_per_atom": 2}, "notes_on_the_results": {"notes": ["The cell didn't keep the structure that is given, since the atoms of one kind of site moved 0.10 Å together, so its values are those of a distorted form.", "Its gap in HSE06 has no value. Taken as they stand, this cell's levels give 3.91 eV, but that is 0.5 eV above the line between the end members' gaps, which may come from a distortion that they weren't free to make, or from so small a cell's lack of the clusters that would narrow it.", "By a learned potential, BaTiO3 would distort in this structure and gain 3 meV per atom. Its energy and volume leave that out, while the alloy's cell was free to distort, so the mixing energy may be too low, and the departure from Vegard's law may be the distortion's.", "The structure is the supercell's average, in BaTiO3's symmetry, and the atoms lie up to 0.25 Å from its sites. A learned potential took the relaxation's first steps, and DFT finished it."]}, "run_times": {"this_property": ["r²SCAN single point, 6 runs (5 atoms): from 4 s (588 k-points) to 11 s (200 k-points, spin-polarised) on 4 vCPUs (Intel Xeon), summing to 50 s.", "r²SCAN relaxation, 6 runs (5 atoms): from 7 s (5×5×5 k-mesh, 5 steps) to 52 s (128 k-points, 17 steps) on 4 vCPUs, summing to 1.9 min.", "r²SCAN relaxation (105 atoms, 2×2×2 k-mesh, 8 steps): 10 min on 16 vCPUs (Intel Xeon).", "r²SCAN single point with band energies, 8 runs (5 atoms): from 2 s (128 k-points, bands at 6 k-points) to 6 s (21 k-points, bands at 4 k-points) on 4 vCPUs, summing to 32 s.", "r²SCAN single point with band energies (105 atoms, 1 k-point, bands at 3 k-points): 87 s on 16 vCPUs (Intel Xeon).", "The learned potential PET-MAD, first guess at the structure, which DFT may not use (5 atoms): 8 s on 4 vCPUs (AMD EPYC).", "The learned potential PET-MAD, relaxations of the shaken end members, with the choice of their supercell (105 atoms): 1.8 min on 4 vCPUs (Intel Xeon).", "HSE06 single point with band energies, 4 runs (5 atoms, bands at 4 k-points): from 20 s (21 k-points) to 38 s (180 k-points) on 16 vCPUs, summing to 1.7 min.", "icet and the learned potential PET-MAD, search for a special quasirandom structure, and its relaxation to start DFT from (105 atoms): 1.8 min on 4 vCPUs (Intel Xeon).", "r²SCAN+SOC single point with band energies, 2 runs (5 atoms, 21 k-points, bands at 4 k-points): 18 to 19 s each on 4 vCPUs (Intel Xeon).", "HSE06 single point with unfolded bands (105 atoms, 1 k-point, bands at 3 k-points): 23 min on 16 vCPUs (Intel Xeon).", "Together these used 10 vCPU-hours.", "Its runs, timed or not, include those on its pure end members."]}}